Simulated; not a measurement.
{"formula": "CaTe", "space_group": "Fm-3m", "property": "relaxed structure and ground state", "method": {"name": "B3LYP", "program": "dft", "in_general": "The crystal is relaxed with density functional theory in a plane-wave PAW code, using B3LYP, a hybrid functional that was fitted to molecules, with a fifth of exact exchange, with spin. DFT starts from a learned potential's guess (PET-MAD or PET-OMat) where that lies near the starting structure, and from the starting structure too where the guess goes far. A few collinear magnetic orders are tried wherever a moment survives, and the relaxation keeps the starting symmetry unless such an order lowers it. All this is at 0 K, for perfectly ordered crystals, without zero-point energy, spin–orbit coupling, a Hubbard U or long-range dispersion forces. Here r²SCAN relaxes each crystal first and searches its magnetic orders. B3LYP then relaxes it again on a coarser k-mesh, and its energy is corrected to the usual mesh by the change that r²SCAN shows between the two. In HSE06, where we tested it, that leaves an error of about 2 meV per atom in an insulator, and up to 20 in a metal. Where both functionals give a crystal no moments and a gap of over 0.15 eV, and r²SCAN shows that the coarser mesh displaces its structure, that is corrected in the same way.", "caveats": ["Spin–orbit coupling, which is left out, may narrow this gap. In our tests on 257 tellurides, pooled over methods from PBE and r²SCAN to hybrids and G₀W₀, it took 0.2 eV off the gap in the median, and up to 0.6."]}, "values": {"volume_Å3_per_atom": 33.76, "density_g_per_cm3": 4.12, "formation_energy_eV_per_atom": -1.94, "band_gap_eV": 2.95, "least_direct_gap_eV": 4.06, "magnetic_order": "none"}, "structure": {"cell": {"a": 6.464}, "sites": [["Ca", "4a", 0, 0, 0], ["Te", "4b", 0.5, 0.5, 0.5]], "relaxed_in": "B3LYP", "starting_structure": "a measured one from the Crystallography Open Database", "before_relaxation": {"space_group": "Fm-3m", "cell": {"a": 6.345}, "sites": [["Ca", "4a", 0, 0, 0], ["Te", "4b", 0.5, 0.5, 0.5]]}}, "measured": ["Measured at an unlisted temperature: a = 6.345 Å (Wyckoff, Crystal Structures, volume 1, 1963; COD 9008608). The relaxed volume is 5.7% larger."], "notes_on_the_results": {"notes": ["Relaxed CaTe: space group Fm-3m, 2 atoms in the primitive cell, 33.76 Å³ per atom, 4.12 g/cm³", "Neighbours: Ca has 6 Te at 3.23 Å [CaTe₆ octahedron]. Te has 6 Ca at 3.23 Å.", "Formation energy: −1.940 eV per atom, from fcc Ca (space group Fm-3m) and trigonal Te (space group P3_121).", "Magnetism: no moments.", "r²SCAN had relaxed the crystal to 32.48 Å³ per atom.", "Band gap (B3LYP): 2.95 eV, indirect, from Γ to X. The least direct gap is 4.06 eV, at X. Spin–orbit coupling, which is left out, may narrow this gap. In our tests on 257 tellurides, pooled over methods from PBE and r²SCAN to hybrids and G₀W₀, it took 0.2 eV off the gap in the median, and up to 0.6. On this structure r²SCAN's gap is 2.06 eV, and its least direct gap is 3.11 eV."]}, "run_times": {"this_calculation": ["r²SCAN single point, 4 runs (2 atoms): from 1 s (8×8×8 k-mesh) to 3 s (5×5×5 k-mesh, spin-polarised) on 4 vCPUs, summing to 7 s.", "r²SCAN relaxation (2 atoms, 5×5×5 k-mesh, 3 steps): 3 s on 4 vCPUs (Intel Xeon).", "B3LYP relaxation (2 atoms, 4×4×4 k-mesh, 4 steps): 7 s on 16 vCPUs (AMD EPYC).", "r²SCAN single point with band energies, 4 runs (2 atoms, 5×5×5 k-mesh): from 1 s (bands at 47 k-points) to 1 s (bands at 4 k-points) on 4 vCPUs (AMD EPYC), summing to 4 s.", "B3LYP single point with band energies (2 atoms, 5×5×5 k-mesh, bands at 1 k-point): 5 s on 16 vCPUs (Intel Xeon).", "Together these used 4.1 vCPU-minutes."]}}